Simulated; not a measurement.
{"property": "capture of carriers at a defect's level", "host": "α-Al₂O₃", "formula": "Al2O3", "space_group": "R-3c", "defect": "C on a site of O next to Mg on a site of Al", "symbol": "C_O–Mg_Al", "level": "(+1/0)", "method": "Every value is calculated by DFT, and not measured, in our plane-wave PAW DFT code. Each is under its method's name: the screened hybrid HSE06; DD-r²SCAN, which is r²SCAN with a share of 1/ε∞ = 0.322 of unscreened exact exchange; the middle-range hybrid HISS; or plain r²SCAN, whose gap is too narrow. The cell has 190 sites, on r²SCAN's lattice, with one mean-value k-point and smooth cutoffs centred on 510 eV (HSE06 and HISS) and 540 eV (DD-r²SCAN and r²SCAN). Each charge's start came from a search of many sites, shapes and spins in r²SCAN and HSE06, on an earlier build. HSE06 relaxed those starts. To find two states that a downhill path joins, one charge's structure is then given the other charge and relaxed. Each method relaxed both states at those spins, and followed each along the line through the minima, with closed shells kept unpolarised. Lower electronic states were searched for at both minima's structures, and not at the other points. The points take a looser SCF tolerance than the default, which moved a test's energy by under 0.2 meV. Where the carrier leaves its orbital on the defect, the difference of the two curves is extended as a straight line. Levels have Kumagai and Oba's correction (Phys. Rev. B 89, 195205), and count from that method's own band edges. The ions beyond the cell are added, as a second vibration that a point charge displaces, to the relaxation energies, Huang–Rhys factors, light, barriers and cross-sections. Cross-sections follow Alkauskas, Yan and Van de Walle (Phys. Rev. B 90, 075202), on each method's anharmonic curves. All take HSE06's electron–phonon coupling with the bands within 26 meV of the edge, uncorrected for the cell's charge, and a point charge's Sommerfeld factor at HSE06's harmonic mean mass. That analysis is by our own code. There is no spin–orbit coupling, dispersion term, vibrational entropy or narrowing of the gap by vibrations.", "lab_check": {"result": "This kind missed most of the marks that were set before it was compared with measurements. Only its levels passed. The figures are HSE06's, mostly for Si, Ge and GaN, and no gate oxide or silicon nitride was checked.", "levels": "Passed in HSE06 and DD-r²SCAN, and missed in the other two. 55 of 57 were found, and missed by 0.13 eV on average (10% of the gap), and by up to 0.67. DD-r²SCAN's missed by 0.13, HISS's by 0.18 and r²SCAN's by 0.28. Differences within a host missed by 0.14 eV, which is 90% of their mean size, though those over 0.2 eV had the right sign in 93% of pairs. The only three in oxides (Ga₂O₃ and ZnO) were all about 0.4 eV too shallow (34 to 71% of their depth). HSE06's gaps of GaN and AlN are 8% too narrow, and the other hybrids' 5 to 16% too wide. Oxides' gaps may be further off.", "relaxation_energies": "Missed. 20 were too large by 0.17 eV on average (53% of the measured mean), as an offset and not a factor, and the other hybrids' were larger still. In GaN about 0.07 eV of that comes from how the measured ones are defined. Changes within a host were good to 28%, and those over 0.1 eV had the right sign in 96% of pairs. Ten phonon energies were 37% too low, largely as they leave out the ions beyond the cell.", "light": "Missed. All 16 energies were too low, by 0.45 eV on average (17%; DD-r²SCAN's missed by 12% and HISS's by 11%) and by up to 1.3 in ZnO, though changes over 0.2 eV within a host all had the right sign. Ten widths in GaN were within 11% on average, but their order was unreliable.", "cross_sections": "Missed badly. 30 of 44 got a value. The 16 that release under three times their relaxation energy were off by a median factor of 10, and by up to 10⁵. The other 14 were off by a median factor of about 6,000, and by up to 10¹⁰ or more, nearly all too low, as were all 7 at attractive centres.", "barriers": "Missed. The cross-sections' own had a value for only 11, which missed by 0.02 eV on average, or as much as their size. Of the 16 classical barriers on the curves, 8 were under 0.1 eV, and the rest were 0.12 to 2.3 eV. So a high barrier or a small cross-section here doesn't show that the real capture is slow."}, "known_error": "A random sample, of 69 levels of 25 defects, was repeated in HSE06 in a cell about twice as large, at one k-point. In gaps over 2 eV the levels moved by 0.3% of the gap on average, the relaxation energies by 1.5% of their mean and the barriers by 5% of theirs. In narrower gaps those were 1.3%, 7% and 27%, the last mostly in a few cases. Cross-sections typically moved under twofold, but at worst by over 10⁵ (in Ge). By the later, fuller set of those repeats, about one in nine distances between the minima, and one in seven Huang–Rhys factors, moved by 10% or more. Searching 26 crossings in all coordinates changed their barriers by about 20% of their mean, and lowered 5 by over 0.1 eV. In a small cell, VASP's HSE06 repeated 172 sums of the two relaxation energies to 0.3% of their mean in the wider gaps, and to 0.5% in the narrower. In one more it ended in another electronic state, and was 55% higher. A barrier that rests on an extended curve is rough. Searching 61 defects again, with three times the random moves, found a lower state at 7 of their 183 stable charges (4%).", "definitions": "Q is the mass-weighted distance along the straight line from the higher charge's minimum (x = 0) to the lower's (x = 1). A charge's relaxation energy is its energy at the other's structure above its own minimum. Its phonon energy is from the cell's curvature along Q about that minimum, and its Huang–Rhys factor counts the phonons in its relaxation. A barrier on the curves is the least classical energy at which the two states meet, with the carrier at its band's edge. Tunnelling or a crossing off the line can make a real activation energy far lower, and a repulsive centre's field adds to it. Marcus's is (released − λ)²/4λ, for the mean relaxation energy λ, where the two are within twofold. A capture is inverted if it releases more than the final charge's relaxation energy. Light's energies are vertical ones, between the level and that band's edge. They're given where they lie in the gap and both charges keep the carrier on the defect, and don't show that it glows. A width is at half height, for a Gaussian. It takes one vibration along the line for all those in the cell, and so is narrower than they would give wherever soft and stiff ones both take part. A cross-section is for direct capture by many phonons alone, into one final structure, and is the coefficient over √(3kT/m), with the density-of-states mass. It leaves out capture through excited or hydrogen-like states, other vibrations, Auger capture and light, so a real one can be far larger. The carrier is taken to be in its band, though many oxides trap holes by themselves. A host's atom between the sites, with an empty site beside it, has sometimes just swung aside by about 1 Å, with its bonds whole. A small v is a vacancy.", "notes_with_values_in_HSE06_unless_they_name_another_method": ["Some of these results are doubtful; see the notes after them."], "band_gap_eV": {"HSE06": 8.11, "DD-r²SCAN": 10.15, "HISS": 9.45, "r²SCAN": 7.15}, "level_above_valence_band_eV": {"HSE06": 3.82, "DD-r²SCAN": 4.69, "HISS": 4.39, "r²SCAN": 2.83}, "distance_between_the_minima_u½Å": {"HSE06": 3.18, "DD-r²SCAN": 3.2, "HISS": 3.22, "r²SCAN": 3.11}, "longest_move_of_an_atom_Å": {"HSE06": 0.55, "DD-r²SCAN": 0.56, "HISS": 0.56, "r²SCAN": 0.53}, "part_of_each_relaxation_energy_from_ions_beyond_the_cell_eV": 0.39, "states": [{"charge": 1, "net_spin_μB": 0, "structure_in_HSE06": "One C lies between the sites, with 2 O at 1.53 to 1.55 Å, 2 Al at 2.03 to 2.06 Å and 1 Mg at 2.13 Å. One Mg lies on a 6-fold site of Al, with 5 O at 1.87 to 2.16 Å and 1 C at 2.13 Å. A 4-fold site of O is empty, 1.08 Å from the C and 1.94 Å from the Mg. Those two atoms are 2.13 Å apart.", "relaxation_energy_eV": {"HSE06": 2.35, "DD-r²SCAN": 2.46, "HISS": 2.49, "r²SCAN": 2.18}, "phonon_energy_meV": {"HSE06": 75, "DD-r²SCAN": 76, "HISS": 79, "r²SCAN": 71}, "Huang_Rhys_factor": {"HSE06": 30.0, "DD-r²SCAN": 31.0, "HISS": 30.0, "r²SCAN": 29.0}}, {"charge": 0, "net_spin_μB": 1, "structure_in_HSE06": "One C lies 0.78 Å from a 4-fold site of O, with 1 O at 1.57 Å, 2 Al at 1.94 to 2.03 Å and 1 Mg at 2.02 Å. One Mg lies on a 6-fold site of Al, with 5 O at 1.86 to 2.20 Å and 1 C at 2.02 Å. Those two atoms are 2.02 Å apart.", "relaxation_energy_eV": {"HSE06": 4.32, "DD-r²SCAN": 4.72, "HISS": 4.79, "r²SCAN": 4.19}, "phonon_energy_meV": {"HSE06": 65, "DD-r²SCAN": 67, "HISS": 67, "r²SCAN": 65}, "Huang_Rhys_factor": {"HSE06": 64.0, "DD-r²SCAN": 68.0, "HISS": 69.0, "r²SCAN": 62.0}}], "electron_capture": {"reaction": "C_O–Mg_Al(+1) + e⁻ → C_O–Mg_Al(0)", "centre": "attractive", "energy_released_eV": {"HSE06": 4.29, "DD-r²SCAN": 5.46, "HISS": 5.06, "r²SCAN": 4.32}, "barrier_rests_on_an_extended_curve_in": "HSE06, DD-r²SCAN, HISS and r²SCAN", "barrier_on_the_curves_eV": {"HSE06": 0.01, "DD-r²SCAN": 0.02, "HISS": 0.0, "r²SCAN": 0.0}, "Marcus's_barrier_eV": {"HSE06": 0.07, "DD-r²SCAN": 0.24, "HISS": 0.14, "r²SCAN": 0.1}, "emitted_light_eV": {"DD-r²SCAN": 0.74, "HISS": 0.27, "r²SCAN": 0.13}, "absorbed_light_that_frees_the_carrier_eV": {"HSE06": 6.64, "DD-r²SCAN": 7.92, "HISS": 7.54, "r²SCAN": 6.5}, "doubts_on_the_cross_section": "The coupling along the line is very weak, as it is where symmetry forbids it, so other vibrations, or a band just past the edge, may carry the capture. An attractive centre often captures much faster through its hydrogen-like states.", "direct_multiphonon_cross_section_at_300_K_cm²": {"HSE06": 2e-16, "DD-r²SCAN": 1.3e-16, "HISS": 2.1e-16, "r²SCAN": 2.1e-16}, "its_range_among_the_hybrids_in_decades": 0.2, "in_HSE06": {"coupling_eV_per_u½Å": 0.0018, "coupling_taken_at": "C_O–Mg_Al(0)", "Sommerfeld_factor_at_300_K": 10.0, "coefficient_at_300_K_cm³_per_s": 3.7e-09, "cross_section_cm²": {"150 K": 4.2e-16, "450 K": 1.2e-16}, "its_activation_energy_near_300_K_eV": -0.03}}, "hole_capture": {"reaction": "C_O–Mg_Al(0) + h⁺ → C_O–Mg_Al(+1)", "centre": "neutral", "energy_released_eV": {"HSE06": 3.82, "DD-r²SCAN": 4.69, "HISS": 4.39, "r²SCAN": 2.83}, "barrier_on_the_curves_eV": {"DD-r²SCAN": "not found, as the level stops moving", "HISS": "not found, as the level stops moving"}, "Marcus's_barrier_eV": {"HSE06": 0.02, "DD-r²SCAN": 0.08, "HISS": 0.04, "r²SCAN": 0.01}, "emitted_light_eV": {"HSE06": 1.47, "DD-r²SCAN": 2.23, "HISS": 1.9, "r²SCAN": 0.65}, "its_width_at_0_K_eV": {"HSE06": 0.63, "DD-r²SCAN": 0.64, "HISS": 0.64}, "absorbed_light_that_frees_the_carrier_eV": {"DD-r²SCAN": 9.41, "HISS": 9.18, "r²SCAN": 7.02}, "doubts_on_the_cross_section": "In r²SCAN the curves cross close to the minimum at which the coupling was taken, where a coupling that is linear in the move vanishes, so the cross-section may be off tenfold or more, mostly by being too small.", "direct_multiphonon_cross_section_at_300_K_cm²": {"HSE06": 1.9e-20, "r²SCAN": 1.9e-17}, "in_HSE06": {"coupling_eV_per_u½Å": 0.033, "coupling_taken_at": "C_O–Mg_Al(0)", "Sommerfeld_factor_at_300_K": 1.0, "coefficient_at_300_K_cm³_per_s": 1.5e-13, "cross_section_cm²": {"150 K": 1.8e-20, "450 K": 3.3e-20}, "its_activation_energy_near_300_K_eV": 0.02}}, "agreement_between_methods": {"the_level_lies": {"in the gap's lower half": "HSE06, DD-r²SCAN, HISS and r²SCAN"}, "the_lower_barrier_on_the_curves_is": {"the electron's": "HSE06 and r²SCAN"}, "the_electron's_capture_is": {"not inverted": "HSE06", "inverted": "DD-r²SCAN, HISS and r²SCAN"}, "the_hole's_capture_is": {"inverted": "HSE06, DD-r²SCAN, HISS and r²SCAN"}, "range_of_λ_among_the_hybrids_as_percent_of_its_mean": 8}, "atoms_in_HSE06": {"orbital_that_takes_the_carrier": "By Löwdin's projections at x = 0.4 and one k-point, which can make like atoms differ, it has 60% on C1 (mostly p) and 18% on O1 (mostly p), and 1% on the half of the atoms that is furthest from the defect.", "bonds_and_near_distances_that_change_most_Å_from_+1_to_0": ["O1–C1 1.527 → 2.385", "Al4–O1 2.524 → 1.887", "Al2–O7 1.858 → 1.981", "C1–Mg1 2.131 → 2.019", "O8–Al5 2.042 → 1.947", "Al1–C1 2.025 → 1.940"], "columns": "atom | place at x = 0, in Å from the defect's middle | move to x = 1, in Å | moments at x = 0 and 1, in μB | Bader charges likewise", "nearest_atoms": ["C1 | -0.78 0.37 -0.32 | 0.20 -0.07 0.28 | 0.00 0.61 | -0.52 -1.08", "Mg1 | 1.28 -0.17 -0.23 | 0.09 0.01 0.00 | 0.00 0.07 | 1.73 1.72", "O1 | -1.91 0.04 -1.29 | -0.34 -0.16 -0.41 | 0.00 0.06 | -1.46 -1.71", "O2 | 0.14 1.12 -1.33 | -0.05 -0.03 0.10 | 0.00 0.06 | -1.44 -1.43", "O3 | 2.17 -1.60 0.58 | 0.02 -0.01 0.00 | 0.00 0.00 | -1.72 -1.72", "O4 | 1.89 1.50 0.60 | 0.03 0.02 0.01 | 0.00 0.02 | -1.71 -1.72", "Al1 | -1.28 1.43 1.33 | 0.03 0.00 0.06 | 0.00 0.04 | 2.55 2.55", "O5 | 2.63 -0.12 -1.69 | 0.02 -0.01 -0.01 | 0.00 0.00 | -1.72 -1.72", "Al2 | -1.07 -1.60 -0.82 | -0.07 0.15 -0.06 | 0.00 0.03 | 2.56 2.56", "Al3 | -1.29 -1.55 1.96 | 0.01 0.02 -0.05 | 0.00 0.01 | 2.58 2.58", "O6 | 0.46 -1.47 -1.75 | -0.01 0.02 -0.01 | 0.00 0.00 | -1.72 -1.72", "O7 | -0.47 -2.71 0.55 | -0.01 0.03 -0.02 | 0.00 0.00 | -1.74 -1.74", "Al4 | -3.74 -0.10 -3.02 | 0.09 -0.01 0.06 | 0.00 0.01 | 2.58 2.59", "O8 | -2.86 -1.54 -3.74 | -0.03 -0.05 -0.07 | 0.00 0.00 | -1.72 -1.72", "Al5 | -3.62 -2.84 -5.11 | 0.01 0.00 0.00 | 0.00 0.00 | 2.59 2.59"]}, "curves_in_HSE06": {"columns": "x | Q in u½Å | the cell's energy in eV above its own minimum, of C_O–Mg_Al(+1) | of C_O–Mg_Al(0). Brackets mark a point that the curve leaves out, as one charge's electrons are changing their state there or before it, and a dash one that wasn't obtained.", "points": ["-0.44 | -1.41 | 2.675 | –", "-0.36 | -1.13 | 1.458 | –", "-0.26 | -0.82 | 0.628 | (4.841)", "-0.19 | -0.61 | 0.307 | (4.472)", "0.00 | 0.00 | 0.000 | (3.927)", "0.20 | 0.64 | 0.181 | 2.735", "0.40 | 1.27 | 0.551 | 1.567", "0.60 | 1.91 | 0.977 | 0.714", "0.80 | 2.55 | 1.432 | 0.187", "1.00 | 3.18 | 1.960 | 0.000", "1.18 | 3.74 | 2.582 | 0.168", "1.33 | 4.22 | 3.343 | 0.632", "1.47 | 4.68 | 4.378 | 1.442", "1.61 | 5.12 | 5.768 | 2.655"]}, "host_crystal": {"primitive_cell_Å": ["-4.7596 0.0000 0.0000", "2.3798 -4.1219 0.0000", "-2.3798 1.3740 4.3321"], "supercell_matrix": [[-2, -3, -1], [0, 2, -1], [3, 0, -1]], "nearest_image_Å": 12.7, "means_over_directions_in_r²SCAN": {"optical_permittivity": 3.1, "static_permittivity": 10.1, "mean_longitudinal_optical_phonon_meV": 108}, "masses_of_one_band_and_valley_in_HSE06": {"electron": {"density_of_states": 0.38, "harmonic_mean": 0.38}, "hole": {"density_of_states": 2.1, "harmonic_mean": 0.9}}}, "notes_on_the_results": {"notes_with_values_in_HSE06_unless_they_name_another_method": ["In C_O–Mg_Al(+1), C has left its site.", "At the other charge's structure C_O–Mg_Al(+1) has a lower electronic state than the one whose values are given: by 0.13 eV in HSE06 (net spin 0 μB), 0.29 eV in DD-r²SCAN (net spin 0 μB), 0.19 eV in HISS (net spin 0 μB) and 0.18 eV in r²SCAN (net spin 0 μB).", "This C_O–Mg_Al(0) lies 0.52 eV above the lowest that was found at that charge, and so is metastable. The level between the two charges' lowest states is at 3.33 eV from the valence band's edge.", "In HSE06, DD-r²SCAN, HISS and r²SCAN the carrier changes its orbital on the defect between the minima. The curves keep to one orbital, so barriers beyond that change are less sure.", "In DD-r²SCAN and HISS the level stops moving along the line before it reaches the valence band. An excited state, which an extended curve may follow, or other motions could still take it there, so this doesn't show that holes are captured slowly."]}, "run_times": ["HSE06 relaxation and search for lower electronic states in our DFT code, 4 runs (190 atoms): 20 to 31 s each on one H100.", "HSE06 in our DFT code: both charges' relaxations, the points of both curves, and the searches for lower electronic states (190 atoms): 208 s on one H100.", "HSE06 relaxation of the perfect supercell, and band edges in the primitive cell, in our DFT code (190 atoms): 22 s on one H200.", "HSE06 electron–phonon couplings with the band edges in our DFT code (190 atoms): 109 s on one H100.", "DD-r²SCAN in our DFT code: both charges' relaxations, the points of both curves, and the searches for lower electronic states (190 atoms): 242 s on one H100.", "DD-r²SCAN relaxation of the perfect supercell, and band edges in the primitive cell, in our DFT code (190 atoms): 14 s on one H200.", "HISS in our DFT code: both charges' relaxations, the points of both curves, and the searches for lower electronic states (190 atoms): 256 s on one H100.", "HISS relaxation of the perfect supercell, and band edges in the primitive cell, in our DFT code (190 atoms): 28 s on one H200.", "r²SCAN in our DFT code: both charges' relaxations, the points of both curves, and the searches for lower electronic states (190 atoms): 647 s on 32 vCPUs (Intel Xeon 6975P-C).", "r²SCAN relaxation of the perfect supercell, and band edges in the primitive cell, in our DFT code (190 atoms): 12 s on 32 vCPUs (AMD EPYC)."]}